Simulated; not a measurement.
{"formula": "Ba2SrSi6O12N2", "space_group": "P-3", "property": "lattice thermal conductivity", "of": {"temperature_K": 300}, "method": {"name": "the phonons' Boltzmann equation with three-phonon, four-phonon and isotope scattering, and wave-like tunnelling between branches, on forces from r²SCAN", "program": "The DFT code, phono3py 4.13 and FourPhonon 1.3, with our own scripts for the force constants", "known_error": "In our test of r²SCAN near 300 K on 44 crystals that are bonded in three dimensions, it lay typically 13% above single crystals' measured values and 50% above polycrystals', and one in ten was off by a factor of 2."}, "notes": ["The crystal is taken as perfectly ordered, and any mixing of its elements on one kind of site, as in a solid solution, would usually lower the conductivity, and greatly if their masses differ widely.", "The conductivity is a mean over directions, for the perfect lattice as it is at 0 K, whether or not that survives to this temperature.", "The force constants were fitted to the forces in 62 randomly displaced supercells, with Born charges found by perturbation theory with r²SCAN.", "The strongest bonds set the cubic forces' share, which says little of a loosely held atom.", "The carriers' medians are weighted by the heat that each mode carries, and that of the free path needn't be the product of the other two. These medians follow whichever modes still carry the heat, so more scattering can raise them.", "Branches are counted from the lowest at each wavevector.", "The phonons' mesh has 343 wavevectors, and a listed mode's share of the heat is that of all its equivalent wavevectors together. The modes nearest Γ also stand for the longer waves that the mesh misses, so their shares, and those of the lowest frequencies, depend on the mesh.", "Tunnelling between branches is in the conductivity, and is left out of the shares of the heat and of the medians.", "An element's sites are numbered in the order in which the structure lists them.", "Wavevectors q are in the reciprocal axes of the conventional cell.", "The remaining notes are on the crystal's structure and ground state.", "The gap in r²SCAN is typically 20 to 30% too narrow, by our tests."], "values": {"conductivity_W_per_m_K": 2.9, "conductivity_by_axis_W_per_m_K": {"a": 3.3, "b": 3.3, "c": 1.9}, "isotopically_pure_conductivity_W_per_m_K": 2.9, "conductivity_in_100_nm_grains_W_per_m_K": 2.3, "conductivity_by_axis_within_one_100_nm_grain_W_per_m_K": {"a": 2.8, "b": 2.8, "c": 1.4}, "frequency_below_which_heat_is_carried_in_100_nm_grains_cm-1": {"50%": 98, "90%": 478}, "percent_of_heat_by_the_lowest_three_branches_in_100_nm_grains": 46, "lattice_thermal_diffusivity_mm2_per_s": 1.4, "isochoric_heat_capacity_MJ_per_m3_K": 2.01, "heat_carriers": {"median_free_path_nm": 15, "median_speed_km_per_s": 2.5, "median_lifetime_ps": 6.4, "percent_of_heat_capacity_that_carries_half_the_heat": 1.1}, "frequency_below_which_heat_is_carried_cm-1": {"50%": 59, "90%": 460}, "percent_of_heat_by_frequency_cm-1": {"0 to 100": 61, "100 to 200": 12, "200 to 300": 6, "300 to 400": 6, "400 to 500": 8, "500 to 600": 2, "over 600": 5}, "percent_of_heat_by_branch": {"1": 22, "2": 17, "3": 18, "4": 1, "5": 1, "6": 1, "7 to 69": 40}, "modes_that_carry_the_most_heat": [{"branch": 3, "at": "q = (1/7, 0, 0)", "equivalent_wavevectors": 6, "frequency_cm-1": 47, "speed_km_per_s": 5.6, "lifetime_ps": 14, "percent_of_heat": 7.0}, {"branch": 1, "at": "q = (1/7, 0, 0)", "equivalent_wavevectors": 6, "frequency_cm-1": 23, "speed_km_per_s": 3.3, "lifetime_ps": 34, "percent_of_heat": 6.0}, {"branch": 2, "at": "q = (1/7, 0, 0)", "equivalent_wavevectors": 6, "frequency_cm-1": 28, "speed_km_per_s": 3.7, "lifetime_ps": 18, "percent_of_heat": 4.1}, {"branch": 3, "at": "q = (0, 0, 1/7)", "equivalent_wavevectors": 2, "frequency_cm-1": 40, "speed_km_per_s": 5.3, "lifetime_ps": 22, "percent_of_heat": 3.8}, {"branch": 1, "at": "q = (0, 1/7, 1/7)", "equivalent_wavevectors": 6, "frequency_cm-1": 37, "speed_km_per_s": 3.2, "lifetime_ps": 22, "percent_of_heat": 3.4}, {"branch": 2, "at": "q = (1/7, 0, 1/7)", "equivalent_wavevectors": 6, "frequency_cm-1": 36, "speed_km_per_s": 3.2, "lifetime_ps": 20, "percent_of_heat": 3.0}, {"branch": 3, "at": "q = (0, 1/7, 1/7)", "equivalent_wavevectors": 6, "frequency_cm-1": 55, "speed_km_per_s": 4.6, "lifetime_ps": 8.7, "percent_of_heat": 2.7}, {"branch": 3, "at": "q = (1/7, 0, 1/7)", "equivalent_wavevectors": 6, "frequency_cm-1": 60, "speed_km_per_s": 4.7, "lifetime_ps": 7.3, "percent_of_heat": 2.4}], "heat_capacity_weighted_anharmonic_linewidth_percent_of_frequency": 1.8, "cubic_forces_at_classical_thermal_displacements_percent_of_harmonic": 14, "four_phonon_percent_of_heat_carrying_phonons_scattering": 7, "tunnelling_percent_of_conductivity": 13}, "structure": {"cell": {"a": 7.452, "c": 6.468}, "sites": [["Ba", "2d", "1/3", "2/3", 0.1065], ["Sr", "1a", 0, 0, 0], ["Si", "6g", 0.172, 0.4029, 0.6171], ["O", "6g", 0.0203, 0.324, 0.412], ["O", "6g", 0.0579, 0.3436, 0.8343], ["N", "2d", "1/3", "2/3", 0.5844]], "relaxed_in": "r²SCAN", "starting_structure": "a calculated one from the Open Quantum Materials Database"}, "ground_state": {"method": "r²SCAN", "program": "dft", "energy_above_hull_meV_per_atom": 0, "magnetic_order": "none"}, "notes_on_the_results": {"notes": ["The conductivity would be 7% higher without four-phonon scattering, and unchanged in the relaxation-time approximation.", "Our own correction for the longest sound waves, which phono3py's mesh samples poorly, gives 13% of the conductivity.", "The grains' walls are taken to scatter every phonon. The conductivity in grains includes 0.37 W/(m K) of tunnelling, which was calculated again with the walls' scattering added to the modes' widths. The values by axis within one grain include tunnelling.", "Tunnelling isn't calculated again for the mean values without four-phonon scattering and with one isotope of each element, but is held at 0.37 W/(m K).", "By the fitted force constants, the lowest optical mode at Γ is 87 cm⁻¹, moving the atoms mostly perpendicular to c, with 58% of its kinetic energy on Ba, 21% on O (13% on O1) and 18% on Si; and the lowest mode of the waves that double the cell, at A, is 60 cm⁻¹, moving the atoms mostly perpendicular to c, with 86% of its kinetic energy on Ba and 10% on Sr. A mode can be low because its atoms are heavy, so these shares needn't show which atom is held most loosely.", "A separate calculation of its harmonic spectrum, by frozen waves, found no imaginary mode at its own wavevectors."]}, "run_times": {"this_property": ["Drawing of randomly displaced supercells: 3 s on 4 vCPUs (AMD EPYC).", "r²SCAN single point, 60 runs: from 5 s (69 atoms, 4 k-points) to 27 s (115 atoms, 2×2×2 k-mesh) on 16 vCPUs (AMD EPYC), summing to 11 min.", "r²SCAN single point, 6 runs (2 k-points): from 14 s to 26 s (both of those: 92 atoms) on 4 vCPUs (AMD EPYC), summing to 1.9 min.", "r²SCAN DFPT permittivity and Born charges with their ground state (23 atoms, 36 k-points, further k-points of its own for the field's response): 12 s on 16 vCPUs (AMD EPYC).", "phono3py and FourPhonon, phonon Boltzmann transport with three-phonon scattering and randomly sampled four-phonon processes, after a fit of force constants to given forces (23 atoms, 343 three-phonon q-points): 5.6 min on 16 vCPUs (AMD EPYC).", "Together these used 4.8 vCPU-hours."]}}